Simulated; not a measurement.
{"formula": "Na5AlO4", "space_group": "Pbca", "property": "Bader charges", "method": {"name": "r²SCAN, with Bader's analysis of the density", "program": "our DFT code", "known_error": "In our tests on over 100 crystals, our DFT code's and VASP's mean charges of an element differed by 0.01 e in the median, and by about 0.3 e at most, in perchlorates, where our DFT code's match a calculation with all the electrons."}, "notes": ["A Bader charge is not an oxidation state: in a salt it's usually smaller, and in an alloy it also counts how the atoms share the space.", "Our own script averages the atoms' charges, and gives any maximum of the density on a bond between two like atoms of a non-metal or metalloid to those atoms.", "The remaining notes are on the crystal's structure and ground state.", "The gap in r²SCAN is typically 20 to 30% too narrow, by our tests."], "caution": "The crystal's structure or ground state is in some doubt; see the notes after the results.", "structure": {"cell": {"a": 5.873, "b": 17.803, "c": 10.083}, "sites": [["Na", "8c", 0.0807, 0.1381, 0.199], ["Na", "8c", 0.0865, 0.5016, 0.1618], ["Na", "8c", 0.0868, 0.0645, 0.9399], ["Na", "8c", 0.1069, 0.7501, 0.0839], ["Na", "8c", 0.1091, 0.6727, 0.8277], ["Al", "8c", 0.1766, 0.1242, 0.4608], ["O", "8c", 0.1239, 0.6197, 0.0474], ["O", "8c", 0.198, 0.5484, 0.3735], ["O", "8c", 0.238, 0.6262, 0.6307], ["O", "8c", 0.2355, 0.7086, 0.3779]], "relaxed_in": "r²SCAN", "starting_structure": "a measured one from the Crystallography Open Database"}, "values": {"mean_charges_e": {"Na": 0.85, "Al": 2.52, "O": -1.69}, "mean_basin_volumes_Å3": {"Na": 9.0, "Al": 3.6, "O": 20.8}}, "ground_state": {"method": "r²SCAN", "program": "our DFT code", "energy_above_hull_meV_per_atom": 0, "magnetic_order": "none"}, "notes_on_the_results": {"notes": ["The remaining notes are on the crystal's structure and ground state.", "Learned potentials relaxed some other structures of this formula and put them higher, and DFT didn't calculate them, so one may still be lower."]}, "run_times": {"this_property": ["Our DFT code, r²SCAN single point with Bader charges (80 atoms, 48 k-points): 80 s on 16 vCPUs (Intel Xeon)."]}}